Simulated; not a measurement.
{"formula": "BC9N2Br2Cl5F2", "space_group": "P-1", "property": "relaxed structure and formation energy", "method": {"name": "r²SCAN+rVV10", "program": "dft", "known_error": "On crystals of molecules or chains in our tests, it missed measured formation enthalpies by 0.07 eV per atom and volumes by 3% on average. Its competing phases and elements may have used any of our builds. Put on one zero, their energies agreed within 0.13 meV per atom in nine of ten, but about one magnetic run in fifty ended in another state."}, "notes": ["A learned potential took the relaxation's first steps, and DFT finished it. No distortion of lower symmetry was looked for, except any that an order of spins or orbitals brings, so the crystal may be unstable against one.", "The hull is built from a list of measured and predicted phases of these elements, in the same method. Most of those were relaxed by a learned potential and then loosely by DFT, which in a few left the potential's cell as it was.", "The cohesive energy is relative to free atoms, and not to free molecules.", "A label such as C1 counts that element's sites, in the structure's order.", "Our list of phases has no other structure of this formula, so none was compared."], "caution": "Some of these results are doubtful; see the notes after them.", "values": {"formation_energy_eV_per_atom": -0.405, "energy_above_hull_meV_per_atom": 133, "cohesive_energy_eV_per_atom": 5.0, "band_gap_eV": 1.62, "gap_is_direct": false, "least_direct_gap_eV": 1.67, "density_g_per_cm3": 2.55, "volume_Å3_per_atom": 16.2, "magnetic_order": "none", "dimensions_of_bonding": 0, "is_polar": false, "nearest_neighbours_Å": {"C–N": 1.34, "B–F": 1.38, "C–C": 1.39, "C–Cl": 1.68, "C–Br": 1.85}, "neighbours": {"B": "2 F at 1.38 Å (111° apart) and 2 N at 1.57 Å", "C1 and C4": "1 N at 1.34 Å, 1 C at 1.40 Å (N–C–C 110°) and 1 Cl at 1.68 Å", "C2, C5 and C7": "2 C at 1.39 to 1.40 Å (107 to 122° apart) and 1 Cl at 1.69 to 1.70 Å", "C3 and C9": "2 C at 1.39 to 1.42 Å (107° apart) and 1 Br at 1.85 Å", "C6 and C8": "1 N at 1.39 to 1.40 Å and 2 C at 1.40 to 1.42 Å", "N1 and N2": "2 C at 1.34 to 1.40 Å (108° apart) and 1 B at 1.57 Å", "Br1 and Br2": "1 C at 1.85 Å", "Cl1, Cl2, Cl3, Cl4 and Cl5": "1 C at 1.68 to 1.70 Å", "F1 and F2": "1 B at 1.38 Å"}, "lowest_mixture_of_other_formulas": [{"formula": "C", "share_of_atoms": 0.365}, {"formula": "C2Cl6", "space_group": "Pnma", "share_of_atoms": 0.254, "formation_energy_eV_per_atom": -0.301, "structure_is_from": "the Materials Project"}, {"formula": "BF3", "space_group": "P2_1/c", "share_of_atoms": 0.127, "formation_energy_eV_per_atom": -3.015, "structure_is_from": "the Materials Project"}, {"formula": "N2", "space_group": "P4_2/mnm", "share_of_atoms": 0.095, "formation_energy_eV_per_atom": -0.047, "structure_is_from": "the Materials Project"}, {"formula": "Br2", "share_of_atoms": 0.095}, {"formula": "BCl3", "space_group": "P6_3/m", "share_of_atoms": 0.064, "formation_energy_eV_per_atom": -1.172, "structure_is_from": "the Materials Project"}], "energy_above_that_mixture_meV_per_atom": 133}, "measured": ["Measured at 90 K: a = 8.775 Å, b = 9.170 Å, c = 9.710 Å, α = 98.38°, β = 106.86° and γ = 105.71° (Zhao et al., Organic & biomolecular chemistry, 2016; COD 7155229). The relaxed volume is 2.5% smaller. In the measured cell, the relaxed fractional coordinates put every atom within 0.10 Å of its measured place.", "Measured: volume 16.62 Å³/atom (90 K, diffraction)."], "structure": {"cell": {"a": 8.784, "b": 9.033, "c": 9.602, "alpha": 97.52, "beta": 105.86, "gamma": 107.38}, "sites": [["B", "2i", 0.2339, 0.0172, 0.2896], ["C", "2i", 0.228, 0.7963, 0.0853], ["C", "2i", 0.3391, 0.7478, 0.0255], ["C", "2i", 0.3483, 0.675, 0.4552], ["C", "2i", 0.3777, 0.2478, 0.5249], ["C", "2i", 0.3964, 0.8999, 0.6766], ["C", "2i", 0.4424, 0.8104, 0.5757], ["C", "2i", 0.4623, 0.6388, 0.3935], ["C", "2i", 0.4851, 0.9666, 0.214], ["C", "2i", 0.5008, 0.8551, 0.1046], ["N", "2i", 0.3142, 0.9247, 0.1988], ["N", "2i", 0.3885, 0.1459, 0.4161], ["Br", "2i", 0.1195, 0.5583, 0.3782], ["Br", "2i", 0.3091, 0.1576, 0.9377], ["Cl", "2i", 0.0164, 0.712, 0.0219], ["Cl", "2i", 0.1908, 0.8464, 0.6668], ["Cl", "2i", 0.1961, 0.2347, 0.5579], ["Cl", "2i", 0.2846, 0.586, 0.8868], ["Cl", "2i", 0.42, 0.4869, 0.2489], ["F", "2i", 0.1429, 0.0906, 0.2008], ["F", "2i", 0.1347, 0.9146, 0.3503]], "relaxed_in": "r²SCAN+rVV10", "before_relaxation": {"source": "a measured one from the Crystallography Open Database", "space_group": "P-1", "cell": {"a": 8.775, "b": 9.17, "c": 9.71, "alpha": 98.38, "beta": 106.86, "gamma": 105.71}, "sites": [["B", "2i", 0.2326, 0.015, 0.2901], ["C", "2i", 0.2287, 0.7947, 0.0873], ["C", "2i", 0.3405, 0.7476, 0.0265], ["C", "2i", 0.3521, 0.6767, 0.4604], ["C", "2i", 0.3779, 0.246, 0.5252], ["C", "2i", 0.4, 0.9009, 0.6805], ["C", "2i", 0.4442, 0.8107, 0.5797], ["C", "2i", 0.4626, 0.6421, 0.3968], ["C", "2i", 0.4837, 0.9659, 0.2124], ["C", "2i", 0.4988, 0.8545, 0.1022], ["N", "2i", 0.3138, 0.9236, 0.1988], ["N", "2i", 0.3875, 0.1451, 0.4151], ["Br", "2i", 0.1242, 0.559, 0.3882], ["Br", "2i", 0.3108, 0.1565, 0.9412], ["Cl", "2i", 0.0166, 0.7071, 0.0271], ["Cl", "2i", 0.1944, 0.8474, 0.6724], ["Cl", "2i", 0.1967, 0.2323, 0.5621], ["Cl", "2i", 0.2858, 0.5855, 0.889], ["Cl", "2i", 0.4208, 0.4901, 0.251], ["F", "2i", 0.1348, 0.0827, 0.2018], ["F", "2i", 0.1418, 0.916, 0.3536]]}}, "notes_on_the_results": {"notes": ["The strongest bonds, judged by their lengths, form separate BC₉N₂Br₂Cl₅F₂ groups, and the shortest contact between those is Cl–F at 3.12 Å.", "The formation energy is relative to α-rhombohedral B, graphite, N₂ molecules, solid Br₂, Cl₂ molecules and F₂ molecules.", "The relaxed crystal is itself among the listed phases, and the Materials Project or the COD lists a sample in its space group.", "No moments survive from a start with parallel spins.", "The band gap is indirect, from the zone-boundary point k = (0.5, 0, −0.5) to the zone-boundary point k = (0.5, 0, 0). The least direct gap lies at a point near k = (0.39, 0, −0.31). Here k is in the reciprocal axes of the conventional cell.", "In our tests on crystals of molecules, so narrow a gap in r²SCAN+rVV10 was typically 25 to 40% narrower than HSE06's, which may itself be too narrow."]}, "run_times": {"relaxation_and_ground_state": ["The learned potential PET-MAD, first guess at the structure, which DFT may not use (42 atoms): 32 s on 4 vCPUs (AMD EPYC).", "r²SCAN+rVV10 single point (42 atoms, 18 k-points, spin-polarised): 20 s on 16 vCPUs (Intel Xeon).", "r²SCAN+rVV10 relaxation, 3 runs (42 atoms): from 24 s (18 k-points, 2 steps) to 56 s (18 k-points, 11 steps) on 16 vCPUs (Intel Xeon), summing to 1.9 min.", "r²SCAN+rVV10 single point with band energies, 2 runs (42 atoms, 18 k-points): 40 s (bands at 77 k-points) and 42 s (bands at 59 k-points) on 16 vCPUs (Intel Xeon).", "Together these used 59 vCPU-minutes."]}}